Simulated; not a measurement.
{"formula": "Re4O9Cl8", "space_group": "P-1", "property": "relaxed structure and formation energy", "method": {"name": "r²SCAN+rVV10", "program": "our DFT code", "known_error": "On crystals of molecules or chains in our tests, it missed measured formation enthalpies by 0.07 eV per atom and volumes by 3% on average. Its competing phases and elements may have used any of our builds. Put on one zero, their energies agreed within 0.13 meV per atom in nine of ten, but about one magnetic run in fifty ended in another state."}, "notes": ["A learned potential took the relaxation's first steps, and DFT finished it. No distortion of lower symmetry was looked for, except any that an order of spins or orbitals brings, so the crystal may be unstable against one.", "The values with spin–orbit coupling rest on a further run, with no atom moved. All the others leave it out. In our tests on six compounds, our DFT code and VASP differed by 0.01 eV per atom on average in the coupling's effect on the formation energy.", "The hull is built from a list of measured and predicted phases of these elements, in the same method. Most of those were relaxed by a learned potential and then loosely by DFT, which in a few left the potential's cell as it was.", "In our tests the cohesive energies of 22 transition metals missed by 0.4 eV per atom on average, and a compound carries its elements' errors in proportion.", "The cohesive energy is relative to free atoms, and not to free molecules.", "A label such as Re1 counts that element's sites, in the structure's order.", "The formation energy is relative to hcp Re, O₂ molecules and Cl₂ molecules.", "Our list of phases has no other structure of this formula, so none was compared."], "caution": "Some of these results are doubtful; see the notes after them.", "values": {"formation_energy_eV_per_atom": -1.316, "energy_above_hull_meV_per_atom": 15, "cohesive_energy_eV_per_atom": 4.56, "band_gap_eV": 1.12, "gap_is_direct": false, "least_direct_gap_eV": 1.13, "density_g_per_cm3": 4.51, "volume_Å3_per_atom": 20.55, "magnetic_order": "none", "formation_energy_with_spin_orbit_eV_per_atom": -1.303, "band_gap_with_spin_orbit_eV": 1.08, "least_direct_gap_with_spin_orbit_eV": 1.1, "dimensions_of_bonding": 0, "is_polar": false, "nearest_neighbours_Å": {"Re–O": 1.65, "Re–Cl": 2.2}, "neighbours": {"Re1": "3 O (1 at 1.69, 1 at 1.70 and 1 at 1.72 Å) and 1 Cl at 2.20 Å [ReO₃Cl tetrahedron]", "Re2": "3 O (1 at 1.65, 1 at 1.84 and 1 at 2.39 Å, the nearest two 101° apart) and 3 Cl (1 at 2.30, 1 at 2.31 and 1 at 2.32 Å) [ReO₃Cl₃ octahedron, uneven bonds, angles 77 to 103°]", "O1": "2 Re at 1.84 Å (180° apart)", "O2": "2 Re at 1.72 and 2.39 Å (134° apart)", "O3, O4 and O5": "1 Re at 1.65 to 1.70 Å", "Cl1, Cl2, Cl3 and Cl4": "1 Re at 2.20 to 2.32 Å"}, "shortest_distances_of_other_pairs_Å": {"Re–Re": 3.68}, "lowest_mixture_of_other_formulas": [{"formula": "Re2O3Cl7", "space_group": "P2_1/c", "share_of_atoms": 0.571, "formation_energy_eV_per_atom": -1.128, "structure_is_from": "the Materials Project"}, {"formula": "ReO3Cl", "space_group": "P2_1/c", "share_of_atoms": 0.238, "formation_energy_eV_per_atom": -1.463, "structure_is_from": "the Materials Project"}, {"formula": "ReO3", "space_group": "Im-3", "share_of_atoms": 0.191, "formation_energy_eV_per_atom": -1.776, "structure_is_from": "the Materials Project"}], "energy_above_that_mixture_meV_per_atom": 15}, "measured": ["Measured: volume 21.64 Å³/atom (diffraction)."], "structure": {"cell": {"a": 5.892, "b": 6.015, "c": 12.574, "alpha": 76.68, "beta": 88.55, "gamma": 84.24}, "sites": [["Re", "2i", 0.1291, 0.6702, 0.3506], ["Re", "2i", 0.1521, 0.8961, 0.8886], ["O", "1a", 0, 0, 0], ["O", "2i", 0.1028, 0.7992, 0.2137], ["O", "2i", 0.1294, 0.4017, 0.598], ["O", "2i", 0.3086, 0.4289, 0.3638], ["O", "2i", 0.3319, 0.6879, 0.9582], ["Cl", "2i", 0.1581, 0.2934, 0.1334], ["Cl", "2i", 0.2514, 0.856, 0.7138], ["Cl", "2i", 0.2741, 0.901, 0.4375], ["Cl", "2i", 0.3701, 0.2027, 0.855]], "relaxed_in": "r²SCAN+rVV10", "before_relaxation": {"source": "a calculated one from the Materials Project", "space_group": "P-1", "cell": {"a": 6.078, "b": 6.214, "c": 12.738, "alpha": 76.47, "beta": 87.88, "gamma": 83.84}, "sites": [["Re", "2i", 0.1307, 0.672, 0.3482], ["Re", "2i", 0.1525, 0.8949, 0.8907], ["O", "1a", 0, 0, 0], ["O", "2i", 0.1024, 0.8022, 0.2127], ["O", "2i", 0.1217, 0.3974, 0.599], ["O", "2i", 0.3057, 0.435, 0.3592], ["O", "2i", 0.3265, 0.6907, 0.9617], ["Cl", "2i", 0.1488, 0.2851, 0.1319], ["Cl", "2i", 0.2536, 0.8572, 0.7181], ["Cl", "2i", 0.2703, 0.8938, 0.4346], ["Cl", "2i", 0.3617, 0.1932, 0.8562]]}}, "notes_on_the_results": {"notes": ["Through its 3 O and 1 Cl, Re1 shares a corner with 1 Re (Re–O–Re 134°). Through its 3 O and 3 Cl, Re2 shares corners with 2 Re (Re–O–Re 134 to 180°).", "The strongest bonds, judged by their lengths, form separate Re₄O₉Cl₈ groups, and the shortest contact between those is O–O at 2.87 Å.", "No moments survive from a start with parallel spins.", "The band gap is indirect, from Γ to the zone-boundary point k = (0.5, 0.5, 0.5). The least direct gap lies at the zone-boundary point k = (0.5, 0.5, 0.5). Here k is in the reciprocal axes of the conventional cell.", "In our tests on crystals of molecules, so narrow a gap in r²SCAN+rVV10 was typically 25 to 40% narrower than HSE06's."]}, "run_times": {"relaxation_and_ground_state": ["The learned potential PET-MAD, first guess at the structure, which DFT may not use (21 atoms): 14 s on 4 vCPUs (AMD EPYC).", "Our DFT code, r²SCAN+rVV10 single point (21 atoms, 24 k-points, spin-polarised): 12 s on 16 vCPUs (AMD EPYC).", "Our DFT code, r²SCAN+rVV10 single point (21 atoms, 18 k-points): 12 s on 4 vCPUs (AMD EPYC).", "Our DFT code, r²SCAN+rVV10 relaxation, 2 runs (21 atoms): 17 s (96 k-points, 2 steps) and 20 s (24 k-points, 10 steps) on 16 vCPUs.", "Our DFT code, r²SCAN+rVV10 single point with band energies, 2 runs (21 atoms, 24 k-points): 16 s (bands at 46 k-points) and 24 s (bands at 107 k-points) on 16 vCPUs (AMD EPYC).", "Our DFT code, r²SCAN+rVV10+SOC single point with band energies (21 atoms, 18 k-points, bands at 12 k-points): 16 s on 16 vCPUs (AMD EPYC).", "Together these used 30 vCPU-minutes."]}}